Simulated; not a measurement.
{"formula": "Sn2P2S6", "space_group": "C2/m", "property": "electric field gradients and quadrupole couplings", "method": {"name": "r²SCAN+rVV10", "program": "dft", "known_error": "In our tests on 74 crystals, 83 quadrupole couplings of various elements lay typically 10% from the measured ones, and within 25% four times in five, though small ones can be far off."}, "notes": ["The gradients are for atoms at rest. Vzz is the tensor's principal value of largest size. A coupling is the size of eQVzz/h, for the isotope's tabulated quadrupole moment Q (Stone, IAEA, INDC(NDS)-0833, 2021). A site's number counts its element's sites in the structure's order.", "Spin–orbit coupling is left out, which can move the gradients at and beside Sn. In our tests it moved some heavy elements' by next to nothing, and Bi's in Bi₂Se₃ by over half.", "The remaining notes are on the crystal's structure and ground state.", "The gap in r²SCAN+rVV10 is typically 20 to 30% too narrow, by our tests."], "caution": "Some of these results are doubtful; see the notes after them.", "values": {"sites": {"Sn": {"Vzz_1e21_V_per_m2": 6.44, "asymmetry": 0.81}, "P": {"Vzz_1e21_V_per_m2": 2.12, "asymmetry": 0.18}, "S1": {"Vzz_1e21_V_per_m2": 14.3, "asymmetry": 0.08, "Vzz_axis": "towards a neighbouring P", "isotope": "33S", "quadrupole_coupling_size_MHz": 24.0, "highest_NQR_line_MHz": 12.0}, "S2": {"Vzz_1e21_V_per_m2": 17.1, "asymmetry": 0.39, "Vzz_axis": "towards a neighbouring P", "isotope": "33S", "quadrupole_coupling_size_MHz": 28.6, "highest_NQR_line_MHz": 14.7}}}, "structure": {"cell": {"a": 6.133, "b": 12.763, "c": 6.839, "beta": 107.93}, "sites": [["Sn", "4g", 0, 0.158, 0], ["P", "4i", 0.4454, 0, 0.828], ["S", "4i", 0.2468, 0, 0.2398], ["S", "8j", 0.225, 0.3663, 0.2707]], "relaxed_in": "r²SCAN+rVV10", "starting_structure": "a calculated one from the Alexandria database"}, "ground_state": {"method": "r²SCAN+rVV10", "program": "dft", "energy_above_hull_meV_per_atom": 76, "magnetic_order": "none"}, "notes_on_the_results": {"notes": ["By Löwdin's projections, S1's p orbital along the axis of Vzz holds 1.20 electrons, and the two across it 1.62 each on average; S2's p orbital along the axis of Vzz holds 1.17 electrons, and the two across it 1.68 each on average. These counts move charge from anions to cations, so they compare only between sites with like neighbours, and to about 0.03 electron. In our tests such counts followed large changes of a gradient, but not always those of about 10%.", "Where the asymmetry is near 1, Vzz's sign and axis say little.", "The remaining notes are on the crystal's structure and ground state.", "The crystal lies 76 meV per atom above another structure of this formula, a measured one (COD 7222638) in space group Pc."]}, "run_times": {"this_property": ["r²SCAN+rVV10 single point with electric field gradients (10 atoms, 180 k-points): 10 s on 16 vCPUs (AMD EPYC).", "r²SCAN+rVV10 single point (10 atoms, 180 k-points): 10 s on 16 vCPUs (AMD EPYC).", "Together these used 5.3 vCPU-minutes."]}}